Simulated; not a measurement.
{"formula": "Ba2AmTaO6", "space_group": "R-3", "property": "magnetic ordering temperature, exchange couplings and magnons", "method": {"name": "r²SCAN fit to collinear orders' energies, with a classical Monte Carlo", "program": "The DFT code and UppASD 6.0.2", "known_error": "Our tests had too few crystals with such spins to give its error."}, "notes": ["These values belong to the calculated collinear order, which may well not be the real one, and another order would have others.", "The couplings are from the energies of collinear orders, with the relaxed crystal held. 12 runs were made, in cells of up to 40 atoms. The k-meshes have 32 to 75 points.", "The Curie–Weiss temperature is much rougher than an ordering temperature, and can have the wrong sign where couplings compete.", "With the same couplings, quantum spins S would have mean-field and Curie–Weiss temperatures (S + 1)/S times as large as these classical ones.", "The remaining notes are on the crystal's structure and ground state.", "Nearly all the compounds of Am from which the hull is built are copies of like elements' compounds, so a missing competing phase is likelier than usual.", "A partly filled 5f shell has several states in r²SCAN, and a calculation can end in one that is up to 0.1 eV per atom above the lowest, with another gap and another ranking of the magnetic orders. In our tests against measurement, r²SCAN bound trivalent americium too weakly, by about 0.8 eV for each Am atom, and tetravalent by 0.4. So it can make americium divalent where it really isn't.", "The ground state's moments on americium are the spins alone, without the orbital moments that spin–orbit coupling brings. In trivalent americium, the usual kind, the orbital moment cancels the spin, so americium may really have no moment.", "r²SCAN puts the filled 5f levels of americium too high and the empty ones too low, so the real gap may be much wider than r²SCAN's, as it was by 1.5 to 2 eV in our tests of three dioxides.", "The ground state's two gaps alone don't show whether spin–orbit coupling has inverted the bands.", "With spin–orbit coupling a gap in r²SCAN is usually too narrow, unless the bands are inverted, so it needn't be nearer the real one than the gap without.", "r²SCAN can choose the wrong magnetic order, or give one to a crystal that really has none."], "caution": "Some of these results are doubtful; see the notes after them.", "structure": {"cell": {"a": 6.101, "c": 14.606}, "sites": [["Ba", "6c", 0, 0, 0.2521], ["Am", "3a", 0, 0, 0], ["Ta", "3b", 0, 0, 0.5], ["O", "18f", 0.0298, 0.4643, 0.2457]], "relaxed_in": "r²SCAN", "starting_structure": "a guess, made by putting other elements into another crystal's structure, with its cell estimated from like compounds, by learned potentials and a fit to DFT's volumes"}, "values": {"curie_temperature_K": null}, "ground_state": {"method": "r²SCAN", "program": "dft", "energy_above_hull_meV_per_atom": 0, "magnetic_order": "ferromagnetic", "kind_of_order_is_decided_in_this_method": false}, "notes_on_the_results": {"notes": ["Because of the f moments of Am, none of the figures below is given as a value.", "They are fitted to E = −Σ J e·e over pairs of unit vectors, so a positive J favours parallel spins. There are 3 couplings, out to 8.6 Å, which take in those of longer bonds. The fit misses the energies by 0.01 meV per spin, where those energies span 3.0 meV per spin. The spins are Am 6.0 μB, by the orders' net moments. Spin–orbit coupling is left out, and the functional describes the f moments of Am badly, so what follows may be far from the truth.", "The chief couplings in meV, each with the first atom's number of such neighbours: Am–Am +0.16 (6 at 6.01 Å), −0.05 (6 at 6.10 Å), +0.34 (6 at 8.56 Å).", "All of one atom's couplings add up to: Am +2.66 meV.", "In the model this order is stable against every small turn, so no spiral, canting or other order lies lower.", "In a classical Monte Carlo (UppASD) it orders at 8.6 K, against 10 K in mean field. The order's stiffness depends on distant couplings, which stand in for all longer ones, so the Monte Carlo's figure is rough. The Curie–Weiss temperature is +10 K for these classical spins.", "Magnons, by UppASD's linear spin-wave theory without anisotropy: their band is 2.0 meV wide, and the stiffness D of ħω = Dq² is 9.4 meV Å², the geometric mean of three principal values that run from 8.4 to 12. That is an exchange stiffness A of 0.14 pJ/m. But the long waves depend too much on distant couplings for that to be given as a value.", "The remaining notes are on the crystal's structure and ground state.", "The magnetic order is undecided, since the lowest states are too close to rank with confidence."]}, "run_times": {"this_property": ["r²SCAN single point, 12 runs (spin-polarised): from 21 s (20 atoms, 64 k-points) to 2.6 min (40 atoms, 40 k-points) on 16 vCPUs, summing to 14 min.", "UppASD, classical Heisenberg Monte Carlo temperature scan with the model's ground state and spin waves (1 spin and 9 couplings per cell, supercells of some thousands of spins): 16 s on 16 vCPUs (Intel Xeon).", "Together these used 3.8 vCPU-hours."]}}